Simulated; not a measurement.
{"formula": "C5H5CuIN3O2", "space_group": "P2_1/c", "property": "electric field gradients and quadrupole couplings", "method": {"name": "r²SCAN+rVV10", "program": "dft", "known_error": "In our tests on 74 crystals, 83 quadrupole couplings of various elements lay typically 10% from the measured ones, and within 25% four times in five, though small ones can be far off."}, "notes": ["The gradients are for atoms at rest. Vzz is the tensor's principal value of largest size. A coupling is the size of eQVzz/h, for the isotope's tabulated quadrupole moment Q (Stone, IAEA, INDC(NDS)-0833, 2021). A site's number counts its element's sites in the structure's order.", "Spin–orbit coupling is left out, which can move the gradients at and beside I. In our tests it moved some heavy elements' by next to nothing, and Bi's in Bi₂Se₃ by over half.", "Our tests had no ²H, and no ¹⁴N in a molecule. Where water or a CH₃, NH₃ or NH₄ group turns, a measured coupling is an average, and can be far smaller.", "The remaining notes are on the crystal's structure and ground state.", "r²SCAN+rVV10 puts Cu's and Ag's filled d levels too high, so such a compound's gap is typically 0.6 to 1.1 eV too narrow, and can close."], "caution": "Some of these results are doubtful; see the notes after them.", "values": {"sites": {"Cu": {"Vzz_1e21_V_per_m2": -4.98, "asymmetry": 0.32, "Vzz_axis": "towards a neighbouring N", "isotope": "63Cu", "quadrupole_coupling_size_MHz": 26.5, "highest_NQR_line_MHz": 13.5}, "C1": {"Vzz_1e21_V_per_m2": 1.91, "asymmetry": 0.62}, "C2": {"Vzz_1e21_V_per_m2": 3.56, "asymmetry": 0.69}, "C3": {"Vzz_1e21_V_per_m2": 3.99, "asymmetry": 0.28}, "C4": {"Vzz_1e21_V_per_m2": 2.8, "asymmetry": 0.74}, "C5": {"Vzz_1e21_V_per_m2": 2.69, "asymmetry": 0.66}, "O1": {"Vzz_1e21_V_per_m2": -22.0, "asymmetry": 0.73, "isotope": "17O", "quadrupole_coupling_size_MHz": 13.6, "highest_NQR_line_MHz": 3.77}, "O2": {"Vzz_1e21_V_per_m2": -21.3, "asymmetry": 0.82, "isotope": "17O", "quadrupole_coupling_size_MHz": 13.2, "highest_NQR_line_MHz": 3.6}, "N1": {"Vzz_1e21_V_per_m2": -5.43, "asymmetry": 0.51, "isotope": "14N", "quadrupole_coupling_size_MHz": 2.68, "highest_NQR_line_MHz": 2.35}, "N2": {"Vzz_1e21_V_per_m2": -7.15, "asymmetry": 0.23, "isotope": "14N", "quadrupole_coupling_size_MHz": 3.53, "highest_NQR_line_MHz": 2.86}, "N3": {"Vzz_1e21_V_per_m2": -2.12, "asymmetry": 0.45, "isotope": "14N", "quadrupole_coupling_size_MHz": 1.05, "highest_NQR_line_MHz": 0.901}, "H1": {"Vzz_1e21_V_per_m2": 2.83, "asymmetry": 0.09, "isotope": "2H", "quadrupole_coupling_size_MHz": 0.196, "highest_NQR_line_MHz": 0.151}, "H2": {"Vzz_1e21_V_per_m2": 2.74, "asymmetry": 0.06, "isotope": "2H", "quadrupole_coupling_size_MHz": 0.189, "highest_NQR_line_MHz": 0.145}, "H3": {"Vzz_1e21_V_per_m2": 2.8, "asymmetry": 0.02, "isotope": "2H", "quadrupole_coupling_size_MHz": 0.193, "highest_NQR_line_MHz": 0.146}, "H4": {"Vzz_1e21_V_per_m2": 3.69, "asymmetry": 0.15, "isotope": "2H", "quadrupole_coupling_size_MHz": 0.255, "highest_NQR_line_MHz": 0.201}, "H5": {"Vzz_1e21_V_per_m2": 3.46, "asymmetry": 0.17, "isotope": "2H", "quadrupole_coupling_size_MHz": 0.239, "highest_NQR_line_MHz": 0.189}, "I": {"Vzz_1e21_V_per_m2": -25.5, "asymmetry": 0.67, "isotope": "127I", "quadrupole_coupling_size_MHz": 424, "highest_NQR_line_MHz": 119}}}, "structure": {"cell": {"a": 4.109, "b": 14.023, "c": 13.879, "beta": 104.32}, "sites": [["Cu", "4e", 0.2102, 0.0492, 0.4542], ["C", "4e", 0.0349, 0.1511, 0.8693], ["C", "4e", 0.0579, 0.7246, 0.9883], ["C", "4e", 0.1117, 0.6172, 0.5594], ["C", "4e", 0.1386, 0.2477, 0.8721], ["C", "4e", 0.1583, 0.6813, 0.4865], ["O", "4e", 0.3681, 0.5655, 0.4026], ["O", "4e", 0.375, 0.7121, 0.3527], ["N", "4e", 0.0916, 0.191, 0.4438], ["N", "4e", 0.2904, 0.219, 0.3049], ["N", "4e", 0.3095, 0.651, 0.4094], ["H", "4e", 0.0776, 0.105, 0.8111], ["H", "4e", 0.0974, 0.675, 0.9324], ["H", "4e", 0.196, 0.5441, 0.5597], ["H", "4e", 0.3319, 0.2392, 0.7502], ["H", "4e", 0.3663, 0.1501, 0.3065], ["I", "4e", 0.3895, 0.0227, 0.6472]], "relaxed_in": "r²SCAN+rVV10", "starting_structure": "a measured one from the Crystallography Open Database"}, "ground_state": {"method": "r²SCAN+rVV10", "program": "dft", "energy_above_hull_meV_per_atom": 338, "magnetic_order": "none"}, "notes_on_the_results": {"notes": ["By Löwdin's projections, Cu's d orbitals hold 9.86 electrons, and dxy + dx²−y² − (dxz + dyz)/2 − dz² is +0.01, with z along the axis of Vzz. These counts move charge from anions to cations, so they compare only between sites with like neighbours, and to about 0.03 electron. A positive imbalance makes Vzz more positive, but uneven p orbitals, which aren't counted, often outweigh it.", "Where the asymmetry is near 1, Vzz's sign and axis say little.", "The remaining notes are on the crystal's structure and ground state.", "Its volume ends 6% smaller than in the measured structure from which it began. The calculation leaves out thermal and zero-point expansion."]}, "run_times": {"this_property": ["r²SCAN+rVV10 single point with electric field gradients (68 atoms, 56 k-points): 47 s on 16 vCPUs (Intel Xeon).", "r²SCAN+rVV10 single point (68 atoms, 56 k-points): 81 s on 16 vCPUs (Intel Xeon).", "Together these used 34 vCPU-minutes."]}}